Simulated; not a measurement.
{"formula": "Rb2NaPu3O12", "space_group": "R-3m", "property": "relaxed structure and formation energy", "method": {"name": "r²SCAN", "program": "dft", "known_error": "On compounds of Pa to Cm in our tests, with or without rVV10, it missed over 50 measured formation enthalpies by 0.07 to 0.08 eV per atom and 147 volumes by 2.2% on average."}, "notes": ["A learned potential took the relaxation's first steps, and DFT finished it. No distortion of lower symmetry was looked for, except any that an order of spins or orbitals brings, so the crystal may be unstable against one.", "The values with spin–orbit coupling rest on a further run, with no atom moved and the spins started along c. All the others leave it out. With Pa to Cm we haven't tested the coupling's effect on the formation energy against measurement, and it can differ much between functionals and between programs.", "The hull is built from a list of measured and predicted phases of these elements, in the same method. Most of those were relaxed by a learned potential and then loosely by DFT, which in a few left the potential's cell as it was.", "In our tests the cohesive energies of Th to Cm missed by up to 1 eV per atom.", "The density takes Pu's mass number as 244.", "A label such as O1 counts that element's sites, in the structure's order.", "The formation energy is relative to bcc Rb, bcc Na, distorted δ-Pu (not its usual form, antiferromagnetic in r²SCAN, unlike the real metal) and O₂ molecules.", "Our list of phases has no other structure of this formula, so none was compared.", "A partly filled 5f shell has several states in r²SCAN, and a calculation can end in one that is up to 0.1 eV per atom above the lowest, with another gap and another ranking of the magnetic orders.", "The moments on plutonium are the spins alone, without the orbital moment, which opposes the spin and is usually as large or larger. The real moments on plutonium, and their order, may be quite different, or they may vanish.", "Plutonium has no stable isotope, so this crystal is radioactive.", "With spin–orbit coupling a gap in r²SCAN is usually too narrow, so it needn't be nearer the real one than the gap without.", "r²SCAN can choose the wrong magnetic order, or give one to a crystal that really has none."], "caution": "Some of these results are doubtful; see the notes after them.", "values": {"formation_energy_eV_per_atom": -2.344, "energy_above_hull_meV_per_atom": 58, "cohesive_energy_eV_per_atom": 4.92, "band_gap_eV": 1.16, "gap_is_direct": false, "least_direct_gap_eV": 1.19, "density_g_per_cm3": 5.85, "volume_Å3_per_atom": 17.63, "magnetic_order": "ferrimagnetic", "kind_of_order_is_decided_in_this_method": false, "net_moment_μB_per_formula_unit": 1.0, "formation_energy_with_spin_orbit_eV_per_atom": -2.432, "band_gap_with_spin_orbit_eV": 0.91, "dimensions_of_bonding": 3, "is_polar": false, "nearest_neighbours_Å": {"Pu–O": 1.8, "Na–O": 2.38, "Rb–O": 3.15}, "neighbours": {"Rb": "9 O (3 at 3.15, 3 at 3.39 and 3 at 3.59 Å) [9 more O at 3.97 to 4.00 Å]", "Na": "6 O at 2.38 Å [NaO₆ octahedron, angles 79 to 101°]", "Pu": "6 O (2 at 1.80 and 4 at 2.09 Å, the nearest two 180° apart) [PuO₆ octahedron, uneven bonds, angles 86 to 94°]", "O1": "2 Pu at 2.09 Å (144° apart) and 2 Rb at 3.39 and 3.59 Å", "O2": "1 Pu at 1.80 Å, 1 Na at 2.38 Å and 1 Rb at 3.15 Å"}, "shortest_distances_of_other_pairs_Å": {"Na–Pu": 3.69, "Pu–Pu": 3.99}, "lowest_mixture_of_other_formulas": [{"formula": "RbPuO4", "space_group": "P2_1/c", "share_of_atoms": 0.667, "formation_energy_eV_per_atom": -2.411, "structure_is_by_analogy": true}, {"formula": "Na2Pu2O7", "space_group": "P2_1/m", "share_of_atoms": 0.306, "formation_energy_eV_per_atom": -2.595, "structure_is_by_analogy": true}, {"formula": "O2", "space_group": "C2/m", "share_of_atoms": 0.028, "formation_energy_eV_per_atom": -0.028, "structure_is_from": "the Materials Project"}], "energy_above_that_mixture_meV_per_atom": 58}, "structure": {"cell": {"a": 7.973, "c": 17.288}, "sites": [["Rb", "6c", 0, 0, 0.3823], ["Na", "3a", 0, 0, 0], ["Pu", "9d", 0.5, 0, 0.5], ["O", "18h", 0.1281, 0.8719, 0.1765], ["O", "18h", 0.1529, 0.8471, 0.9369]], "relaxed_in": "r²SCAN", "before_relaxation": {"source": "a calculated one from the Alexandria database", "space_group": "R-3m", "cell": {"a": 8.037, "c": 17.775}, "sites": [["Rb", "6c", 0, 0, 0.3795], ["Na", "3a", 0, 0, 0], ["Pu", "9d", 0.5, 0, 0.5], ["O", "18h", 0.1272, 0.8728, 0.1725], ["O", "18h", 0.1578, 0.8422, 0.9367]]}}, "notes_on_the_results": {"notes": ["Through its 6 O, Na shares corners with 6 Pu. Through its 6 O, Pu shares corners with 2 Na and 4 Pu (Pu–O–Pu 144°). That count leaves out Rb.", "The magnetic order is undecided, since the lowest states are too close to rank with confidence.", "The band gap runs from the top of the valence bands at Γ in the minority spin to the bottom of the conduction bands at Γ in the other. The least direct gap within one spin lies at Γ. r²SCAN puts the filled 5f levels of plutonium too high and the empty ones too low, so the real gap may be much wider than r²SCAN's, as it was by 1.5 to 2 eV in our tests of three dioxides."]}, "run_times": {"relaxation_and_ground_state": ["The learned potential PET-OMat, first guess at the structure, which DFT may not use (18 atoms): 8 s on 4 vCPUs (Intel Xeon).", "r²SCAN single point, 6 runs: from 16 s (18 atoms, 3×3×3 k-mesh, light settings) to 52 s (36 atoms, 16 k-points, spin-polarised, light settings) on 4 vCPUs (Intel Xeon), summing to 3.5 min.", "r²SCAN single point, 11 runs (spin-polarised): from 19 s to 2.3 min (both of those: 36 atoms, 16 k-points, light settings) on 16 vCPUs, summing to 11 min.", "r²SCAN relaxation (18 atoms, 3×3×3 k-mesh, spin-polarised, 13 steps): 95 s on 16 vCPUs (Intel Xeon).", "r²SCAN single point with band energies, 3 runs (18 atoms, spin-polarised): from 19 s (3×3×3 k-mesh, bands at 13 k-points) to 1.7 min (196 k-points, bands at 114 k-points) on 16 vCPUs, summing to 2.7 min.", "r²SCAN+SOC single point with band energies, 2 runs (18 atoms, 3×3×3 k-mesh): 52 s (bands at 13 k-points) and 21 min (with a search for the band edges over many further k-points) on 16 vCPUs.", "Together these used 10 vCPU-hours."]}}